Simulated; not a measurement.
{"formula": "SrCa2", "space_group": "P4/nmm", "property": "Bader charges", "method": {"name": "r²SCAN, with Bader's analysis of the density", "program": "our DFT code", "known_error": "In our tests on over 100 crystals, our DFT code's and VASP's mean charges of an element differed by 0.01 e in the median, and by about 0.3 e at most, in perchlorates, where our DFT code's match a calculation with all the electrons."}, "notes": ["Sites are numbered by element in the order of the structure's list, and are given only where an element's atoms differ by 0.05 e or more.", "A Bader charge is not an oxidation state: in a salt it's usually smaller, and in an alloy it also counts how the atoms share the space.", "Our own script averages the atoms' charges, and gives any maximum of the density on a bond between two like atoms of a non-metal or metalloid to those atoms.", "Electrons between the atoms, as in an electride, count as an atom's unless the density has a maximum there."], "caution": "The crystal's structure or ground state is in some doubt; see the notes after the results.", "structure": {"origin_choice": 2, "cell": {"a": 4.085, "c": 17.039}, "sites": [["Sr", "2c", 0.25, 0.25, 0.0955], ["Ca", "2c", 0.25, 0.25, 0.4234], ["Ca", "2c", 0.25, 0.25, 0.7311]], "relaxed_in": "r²SCAN", "starting_structure": "a calculated one from the Alexandria database"}, "values": {"mean_charges_e": {"Sr": 0.47, "Ca": -0.23}, "charges_of_unlike_sites_e": {"Ca1": -0.12, "Ca2": -0.35}, "mean_basin_volumes_Å3": {"Sr": 43.2, "Ca": 49.5}}, "ground_state": {"method": "r²SCAN", "program": "our DFT code", "energy_above_hull_meV_per_atom": 19, "magnetic_order": "ferromagnetic", "kind_of_order_is_decided_in_this_method": false}, "notes_on_the_results": {"notes": ["The remaining notes are on the crystal's structure and ground state.", "The magnetic order is undecided, since a rougher run with opposed spins, which are slight within the atomic spheres, ended near or below parallel spins and wasn't followed up. DFT often gives a metal weak moments that the real one lacks, so this one's may not be real."]}, "run_times": {"this_property": ["Our DFT code, r²SCAN single point with Bader charges (6 atoms, 288 k-points, spin-polarised): 59 s on 4 vCPUs (AMD EPYC)."]}}